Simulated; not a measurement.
{"subject": "Segregation of Ti in place of Al to the Σ5 (210)[001] symmetric tilt boundary of NiAl (CsCl type)", "series": ["Guests in place of Al at the Σ5 (210)[001] symmetric tilt boundary of NiAl (CsCl type), in which the guest changes", "Ti in place of Al at the grain boundaries of NiAl (CsCl type), in which the boundary changes"], "method": "Plane-wave PAW r²SCAN, at a cutoff of 480 eV, with no spin–orbit coupling, zero-point energy or entropy. The periodic cell has 176 sites and one guest for every 0.73 nm² of the boundary, 8.6 Å from its images. Its size is fixed, and its second boundary, whose atoms are held, is 14.4 Å away. The learned potential PET-MAD proposed forms at the boundary from 42 starts. r²SCAN relaxed 6 of those forms, mostly the likeliest to be lowest. The perfect crystal, in a cell of 128 sites, was searched likewise. Throughout, the perfect crystal included, the guest replaces one Al atom. It may prefer another sort of site, which isn't compared here. A guest beside a vacancy wasn't tried, and a large one may lie lower there. Relaxations ran to 0.015 eV/Å, looser than the program's default, on 5 k-points with a Gaussian smearing of 0.25 eV. Each energy is a single point on 27 k-points, at a smearing of 0.15 eV, with a search for lower electronic states, extrapolated to no smearing. In those the program solves a few k-points and interpolates to the rest, which isn't its default, and the search's trials take a coarser mesh. The other cells' meshes are about as dense. The other methods are such single points on r²SCAN's lowest structures, scaled to their own volume of NiAl: PBEsol (360 eV, lengths × 0.9993) and RPBE (360 eV, lengths × 1.0186). Neighbours are an element's atoms up to 1.25 times as far as its nearest. A segregation energy is a form's energy less that of the guest's lowest form in the perfect crystal, so a negative one means that the boundary binds it. Whether the guest would dissolve or precipitate isn't tested.", "known_errors": "In our tests on 6 cases in conducting compounds, twice the area moved the lowest segregation energy by 0.03 eV on average (3% of the mean size, and at most 0.05 eV), and the change in the work of separation by 0.02 eV on average (2% of the mean size, and at most 0.03 eV). Harder searches on other potentials found a form over 0.05 eV lower, in the bulk or at the boundary, in 1 of 20 random cases, and on the faces in 1 of 20. The wider cells were of NiAl, RuAl and TiN, the searches were in those, ZrN and TaN, and neither had a silicide or an antisite.", "lab_check": "Too few measurements could be compared to pass or fail our segregation energies in conducting compounds. Against the only one, a loosely measured free energy in NiAl, r²SCAN bound the guest too strongly, by 438% of the measured size.", "clean_boundary": {"method": "r²SCAN", "crystal": "CsCl type", "sigma": 5, "disorientation_deg": 36.87, "energy_J_m2": 1.189, "excess_volume_A": 0.34, "work_of_separation_J_m2": 3.28, "roomiest_hole_radius_A": 1.98, "roomiest_hole_radius_in_the_bulk_A": 1.6, "repeat_in_coincidence_cells": 1, "found_by": "A search of 932 trials on interatomic potentials, ranked by the learned PET-MAD, varied the grains' slide, the boundary's number of atoms and its repeat, at the crystal's composition. r²SCAN relaxed the lowest candidates, and this is the lowest of those that ended soundly, or the simplest that ties with it."}, "in_the_perfect_crystal": [{"form": "in place of Al", "r²SCAN": {"site_without_the_guest": {"neighbours": "8 Ni at a mean 2.48 Å and 6 Al at a mean 2.86 Å", "Voronoi_volume_A3": 11.7}, "guest_to_neighbours_A": {"Ni": [2.49, 2.49, 2.49, 2.49, 2.49, 2.49, 2.49, 2.49], "Al": [2.88, 2.88, 2.88, 2.88, 2.88, 2.88]}, "guest_Voronoi_volume_A3": 11.9, "largest_move_of_the_host_A": 0.02, "guest_Bader_charge_e": 1.41}}], "at_the_boundary": [{"form": "in place of Al, 0.8 Å from the plane", "such_places_per_nm2": 5.45, "r²SCAN": {"site_without_the_guest": {"neighbours": "6 Ni at a mean 2.48 Å and 8 Al at a mean 2.97 Å", "Voronoi_volume_A3": 13.6}, "guest_to_neighbours_A": {"Ni": [2.46, 2.46, 2.59, 2.59, 2.64, 2.64], "Al": [2.88, 2.88, 2.91, 2.91, 2.95, 2.95, 2.99, 3.13]}, "guest_Voronoi_volume_A3": 14.0, "largest_move_of_the_host_A": 0.13, "guest_Bader_charge_e": 1.38, "segregation_energy_eV": -0.67}}, {"form": "in place of Al, 1.9 Å from the plane", "such_places_per_nm2": 5.45, "r²SCAN": {"site_without_the_guest": {"neighbours": "7 Ni at a mean 2.51 Å and 7 Al at a mean 2.95 Å", "Voronoi_volume_A3": 13.3}, "guest_to_neighbours_A": {"Ni": [2.44, 2.44, 2.53, 2.54, 2.58, 2.58, 2.63], "Al": [2.88, 2.88, 2.91, 2.98, 2.98, 3.01, 3.03]}, "guest_Voronoi_volume_A3": 13.4, "largest_move_of_the_host_A": 0.05, "guest_Bader_charge_e": 1.37, "segregation_energy_eV": -0.32}}, {"form": "in place of Al, 0.8 Å from the plane (the roomiest site)", "such_places_per_nm2": 5.45, "r²SCAN": {"site_without_the_guest": {"neighbours": "6 Ni at a mean 2.47 Å and 8 Al at a mean 3.08 Å", "Voronoi_volume_A3": 13.7}, "guest_to_neighbours_A": {"Ni": [2.36, 2.44, 2.44, 2.56, 2.62, 2.62], "Al": [2.9, 2.9, 2.99, 2.99, 3.0, 3.02, 3.38, 3.38]}, "guest_Voronoi_volume_A3": 14.3, "largest_move_of_the_host_A": 0.15, "guest_Bader_charge_e": 1.37, "segregation_energy_eV": -0.28}}, {"form": "in place of Al, 2.1 Å from the plane", "such_places_per_nm2": 5.45, "r²SCAN": {"site_without_the_guest": {"neighbours": "8 Ni at a mean 2.46 Å and 7 Al at a mean 3.09 Å", "Voronoi_volume_A3": 11.9}, "guest_to_neighbours_A": {"Ni": [2.4, 2.4, 2.45, 2.45, 2.53, 2.53, 2.56, 2.56], "Al": [2.89, 2.89, 2.95, 2.95, 2.96, 3.44, 3.44]}, "guest_Voronoi_volume_A3": 12.3, "largest_move_of_the_host_A": 0.09, "guest_Bader_charge_e": 1.42, "segregation_energy_eV": -0.17}}, {"form": "in place of Al, 3.4 Å from the plane (the tightest site)", "such_places_per_nm2": 5.45, "r²SCAN": {"site_without_the_guest": {"neighbours": "8 Ni at a mean 2.46 Å and 6 Al at a mean 2.87 Å", "Voronoi_volume_A3": 11.5}, "guest_to_neighbours_A": {"Ni": [2.37, 2.37, 2.5, 2.5, 2.51, 2.51, 2.52, 2.52], "Al": [2.85, 2.86, 2.87, 2.89, 2.89, 2.94]}, "guest_Voronoi_volume_A3": 11.7, "largest_move_of_the_host_A": 0.05, "guest_Bader_charge_e": 1.39, "segregation_energy_eV": -0.12}}, {"form": "in place of Al, 3.5 Å from the plane", "such_places_per_nm2": 5.45, "r²SCAN": {"site_without_the_guest": {"neighbours": "8 Ni at a mean 2.46 Å and 6 Al at a mean 2.88 Å", "Voronoi_volume_A3": 11.5}, "guest_to_neighbours_A": {"Ni": [2.44, 2.44, 2.47, 2.47, 2.49, 2.49, 2.49, 2.49], "Al": [2.87, 2.89, 2.89, 2.89, 2.89, 2.93]}, "guest_Voronoi_volume_A3": 11.7, "largest_move_of_the_host_A": 0.06, "guest_Bader_charge_e": 1.4, "segregation_energy_eV": 0.05}}], "lowest_form": {"segregation_energy_eV": {"r²SCAN": -0.67, "PBEsol": -0.56, "RPBE": -0.56}, "agreement": "The methods agree on the sign. In r²SCAN, PBEsol and RPBE the boundary binds the guest. They span 0.11 eV, or 16% of the largest."}, "cohesion": {"method": "The cell is parted at the weakest cut that was found for the clean boundary (others may be as weak) by 13 Å of vacuum, with a dipole correction, and relaxed. The change in the work of separation is the guest's energy on the faces less that in its lowest form at the boundary (Rice and Wang's measure), so a positive one strengthens it and a negative one embrittles it. This is ideal brittle parting, with no plasticity, and it matters only as far as the guest gathers there. r²SCAN relaxed 4 of the potential's forms on the faces.", "lab_check": "Too few measurements could be compared to pass or fail our changes to cohesion in conducting compounds. r²SCAN had the right sign for 0 of 2 guests that mechanical tests find to strengthen NiAl's boundaries, or for 2 of 2 with the guest left where the cut finds it. No other compound was checked.", "doubts": ["Some of these results are doubtful; see the notes after them."], "with_the_guest_in_its_lowest_form_on_or_just_under_either_face": {"form": "in place of Al, 2.5 Å beneath the outermost plane of a face that ends in Al", "r²SCAN": {"site_without_the_guest": {"neighbours": "8 Ni at a mean 2.48 Å and 6 Al at a mean 2.84 Å", "Voronoi_volume_A3": 11.7}, "guest_to_neighbours_A": {"Ni": [2.41, 2.41, 2.49, 2.49, 2.5, 2.5, 2.55, 2.56], "Al": [2.79, 2.86, 2.87, 2.88, 2.89, 2.89]}, "guest_Voronoi_volume_A3": 11.8, "largest_move_of_the_host_A": 0.05, "guest_Bader_charge_e": 1.41, "change_in_work_function_eV": 0.05, "segregation_energy_eV": -0.12}, "change_in_work_of_separation_eV_per_guest": {"r²SCAN": 0.55, "PBEsol": 0.43, "RPBE": 0.44}, "at_this_coverage": {"r²SCAN": {"J_m2": 0.12, "percent_of_the_clean_work": 3.7}}, "agreement": "The methods agree on the sign. In r²SCAN, PBEsol and RPBE it raises the work of separation of the boundary. They span 0.12 eV, or 22% of the largest."}, "with_the_guest_left_where_that_cut_finds_it": {"form": "in place of Al, 0.3 Å beneath the outermost plane of a face that ends in Al and Ni, though open to the vacuum", "r²SCAN": {"site_without_the_guest": {"neighbours": "6 Ni at a mean 2.48 Å and 4 Al at a mean 2.88 Å"}, "guest_to_neighbours_A": {"Ni": [2.43, 2.43, 2.53, 2.53, 2.53, 2.54], "Al": [2.89, 2.89, 2.91, 2.97]}, "largest_move_of_the_host_A": 0.07, "guest_Bader_charge_e": 1.34, "change_in_work_function_eV": -0.05, "segregation_energy_eV": 0.0}, "change_in_work_of_separation_eV_per_guest": {"r²SCAN": 0.67, "PBEsol": 0.6, "RPBE": 0.6}, "at_this_coverage": {"r²SCAN": {"J_m2": 0.15, "percent_of_the_clean_work": 4.5}}, "agreement": "The methods agree on the sign. In r²SCAN, PBEsol and RPBE it raises the work of this parting, which isn't the easiest. They span 0.07 eV, or 10% of the largest."}, "notes_on_the_results": {"doubts": ["In r²SCAN, on the faces, the cell without the guest is magnetic, which may be an artefact."]}}, "structure": {"about": "The lowest form at the boundary, relaxed in r²SCAN, in Å, from the guest outwards. The boundary is normal to z.", "cell": [[5.728, 6.404, 0.0], [-5.728, 6.404, 0.0], [0.0, 0.0, 28.848]], "atoms": "Ti 0.00 0.00 0.00; Ni -1.54 1.91 0.22; Ni 1.54 1.91 0.22; Ni -1.41 -1.89 -1.05; Ni 1.42 -1.89 -1.05; Ni -1.42 0.64 -2.13; Ni 1.42 0.65 -2.13; Al -2.87 -0.08 -0.18; Al 2.87 -0.08 -0.18; Al 1.48 0.46 2.47; Al -1.48 0.45 2.47; Al -1.45 -2.21 1.31; Al 1.44 -2.21 1.31; Al 0.00 2.58 -1.52; Al 0.00 -1.22 -2.88; Ni 0.00 2.35 2.12; Ni 0.00 -1.40 3.13; Al 0.00 -3.82 -1.58; Al -2.89 2.59 -1.60; Al 2.89 2.59 -1.60; Al -2.85 -1.24 -2.89; Al 2.85 -1.23 -2.89; Al 0.00 1.32 -4.10; Ni 2.90 2.41 2.19; Ni -2.90 2.41 2.19; Ni 0.00 -4.01 2.17; Ni 2.88 -1.46 3.24; Ni -2.88 -1.46 3.24; Ni 0.00 1.05 4.49; Al 1.43 4.19 1.34; Al -1.43 4.19 1.34; Ni -1.41 -4.56 0.21; Ni 1.42 -4.56 0.21; Ni 1.45 4.50 -1.04; Ni -1.45 4.50 -1.04; Ni -4.30 0.64 -2.18; Ni 4.30 0.64 -2.18; Ni -1.43 -3.16 -3.51; Ni 1.43 -3.16 -3.51; Ni -1.42 3.24 -3.49; Ni 1.43 3.25 -3.49; Al 4.31 0.44 2.47; Al -4.31 0.44 2.47; Ni -1.43 -0.59 -4.78; Ni 1.43 -0.59 -4.78; Al 1.43 3.02 3.95; Al -1.43 3.02 3.95; Al -2.85 1.32 -4.12; Al 2.86 1.32 -4.12; Al -1.41 -3.35 3.97; Al 1.41 -3.35 3.97; Al -1.42 -0.82 5.14; Al 1.43 -0.82 5.14; Ni -2.88 1.06 4.49; Ni 2.88 1.06 4.49; Ni 0.00 4.93 3.22; Al 0.00 5.16 -2.87; Al 0.00 -2.52 -5.43; Al 0.00 6.32 -0.19; Ni -4.29 -0.58 -4.76; Ni 4.30 -0.58 -4.76; Ni 0.00 -2.72 5.86; Ni -1.42 1.96 -6.04; Ni 1.43 1.96 -6.04; Al 0.00 -5.09 -4.12; Al -2.87 -2.52 -5.43; Al 2.87 -2.52 -5.43; Al 0.00 3.89 -5.43; Al 0.00 0.03 -6.69; Al -4.30 -0.83 5.16; Al 4.30 -0.83 5.16; Al -1.43 1.74 6.44; Al 1.43 1.74 6.44; Ni 0.00 3.67 5.83; Ni 0.00 -5.35 4.51; Ni -2.86 -2.72 5.83; Ni 2.86 -2.72 5.83; Ni 0.00 -0.17 7.06; Al -2.86 0.03 -6.68; Al 2.87 0.03 -6.68; Ni -2.86 -0.17 7.05; Ni 2.86 -0.17 7.05; Ni -1.44 -4.44 -6.04; Ni 1.44 -4.44 -6.04; Ni -1.43 -1.90 -7.37; Ni 1.44 -1.90 -7.37; Al -1.43 -4.66 6.45; Al 1.43 -4.66 6.45; Al -1.43 -2.10 7.75; Al 1.44 -2.10 7.75; Al 0.00 2.60 -7.98; Ni 0.00 2.36 8.37; Ni -1.43 0.66 -8.59; Ni 1.44 0.66 -8.59; Ni -1.43 4.50 -7.37; Ni 1.43 4.50 -7.37; Al 0.00 -3.81 -7.98; Al -2.86 2.60 -7.98; Al 2.86 2.60 -7.98; Al -1.43 4.30 7.74; Al 1.43 4.30 7.74; Al -1.43 0.44 9.00; Al 1.43 0.44 9.00; Ni -2.86 2.37 8.38; Ni 2.86 2.37 8.38; Al 0.00 -6.37 -6.68; Ni 0.00 -4.04 8.39; Al 0.00 -1.24 -9.28; Ni 0.00 6.24 7.07; Ni -4.29 0.66 -8.59; Ni 4.30 0.66 -8.59; Ni 0.00 -1.49 9.66; Al -2.86 -1.24 -9.28; Al 2.87 -1.24 -9.28; Al -4.29 0.44 9.00; Al 4.29 0.44 9.00; Ni -2.86 -1.49 9.66; Ni 2.87 -1.49 9.66; Ni -1.43 -3.11 -9.93; Ni 1.44 -3.11 -9.93; Al 0.00 1.31 -10.47; Ni -1.43 3.29 -9.93; Ni 1.43 3.29 -9.93; Al 0.00 5.17 -9.28; Al -1.43 3.01 10.31; Al 1.43 3.01 10.31; Ni 0.00 4.91 9.66; Al -2.86 1.31 -10.47; Al 2.87 1.31 -10.47; Al -1.43 -3.39 10.31; Al 1.44 -3.39 10.31; Ni 0.00 1.09 10.94; Ni -1.43 -0.62 -11.22; Ni 1.44 -0.62 -11.22; Ni -2.86 1.09 10.94; Ni 2.87 1.09 10.94; Al 0.00 -5.09 -10.46; Al -1.43 -0.83 11.54; Al 1.44 -0.83 11.54; Ni -4.29 -0.62 -11.22; Ni 4.30 -0.62 -11.22; Ni 0.00 -5.31 10.94; Al 0.00 -2.51 -11.97; Al -4.29 -0.83 11.54; Al 4.30 -0.83 11.54; Ni -1.43 1.95 -12.25; Ni 1.44 1.95 -12.25; Ni 0.00 -2.72 12.25; Al -2.86 -2.51 -11.97; Al 2.87 -2.51 -11.97; Al 0.00 3.90 -11.97; Ni 0.00 3.68 12.25; Ni -2.86 -2.72 12.25; Ni 2.87 -2.72 12.25; Al -1.43 1.74 12.87; Al 1.44 1.74 12.87; Al 0.00 0.17 -13.11; Ni -1.43 -4.45 -12.25; Ni 1.44 -4.45 -12.25; Ni 0.00 -0.19 13.38; Al -2.86 0.17 -13.11; Al 2.87 0.17 -13.11; Ni -2.86 -0.18 13.38; Ni 2.87 -0.19 13.38; Al -1.43 -4.66 12.87; Al 1.44 -4.66 12.87; Ni 0.00 2.49 -14.20; Al -1.43 -2.00 14.24; Al 1.44 -2.00 14.24; Al 0.00 -6.24 -13.11; Ni -2.86 2.49 -14.20; Ni 2.87 2.49 -14.20; Ni 0.00 -3.91 -14.20; Ni 0.00 6.22 13.38; Al -1.43 4.40 14.24; Al 1.44 4.40 14.24"}, "run_times": ["relaxations with the learned potential PET-MAD, which propose the guest's sites, 3 runs (128 to 176 atoms): 47 to 217 s each on 16 vCPUs (AMD EPYC).", "r²SCAN relaxation, 10 runs (128 to 176 atoms): 86 to 575 s each on 8 vCPUs (AMD EPYC, Intel Xeon).", "r²SCAN single point, with a search for lower electronic states, in the DFT code, 2 runs (128 to 176 atoms): 30 to 138 s each on one H200.", "r²SCAN single point, with a search for lower electronic states, in the DFT code, 4 runs (128 to 176 atoms): 33 to 144 s each on one H100.", "PBEsol stresses of the perfect crystal, for its lattice, in the DFT code (2 atoms): 5 s on 16 vCPUs (AMD EPYC).", "PBEsol single point, with a search for lower electronic states, in the DFT code, 4 runs (128 to 176 atoms): 19 to 39 s each on one H100.", "PBEsol single point, with a search for lower electronic states, in the DFT code, 2 runs (128 to 176 atoms): 56 to 771 s each on 16 vCPUs (AMD EPYC, Intel Xeon Platinum 8488C).", "RPBE stresses of the perfect crystal, for its lattice, in the DFT code (2 atoms): 7 s on 16 vCPUs (AMD EPYC).", "RPBE single point, with a search for lower electronic states, in the DFT code, 3 runs (128 to 176 atoms): 21 to 34 s each on one H200.", "RPBE single point, with a search for lower electronic states, in the DFT code, 2 runs (128 to 176 atoms): 88 to 750 s each on 16 vCPUs (AMD EPYC, Intel Xeon 6975P-C).", "r²SCAN single point, with a search for lower electronic states, in the DFT code, 7 runs (176 atoms): 756 to 1,645 s each on 16 vCPUs (AMD EPYC, AMD EPYC 9755, Intel Xeon).", "PBEsol single point, with a search for lower electronic states, in the DFT code (176 atoms): 21 s on one H200.", "r²SCAN relaxation, 3 runs (176 atoms): 12 to 18 s each on one H100.", "r²SCAN relaxation, 3 runs (176 atoms): 283 to 450 s each on 16 vCPUs (AMD EPYC 9755, Intel Xeon 6975P-C).", "RPBE single point, with a search for lower electronic states, in the DFT code, 2 runs (176 atoms): 36 to 42 s each on one H100."]}